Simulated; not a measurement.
{"formula": "Cr2VMoO6", "space_group": "R3", "property": "orbital make-up of the electronic states", "method": {"name": "r²SCAN+U (U = 1 eV on Cr, 1 eV on V and 2.7 eV on Mo), with Löwdin's projections of the states", "program": "our DFT code", "known_error": "In our tests on eleven compounds of Cr to Ni, VASP's U, which acts on other orbitals than our DFT code's, gave the d states 1 to 9 points more of the valence edge, in one made the lowest empty state another band's, and moved the d states' centre up by up to 0.4 eV and the anion's p down by up to 0.6 in the five where those were compared, while another choice of orbitals often changes a share by 10 to 60% of itself."}, "notes": ["Our DFT code projects the states on free atoms' orbitals, made orthogonal by Löwdin's method, and our own script averages over energy, so counts and shares are approximate.", "A shell's centre is the mean energy of the middle 80% of its filled states, over all its element's atoms, and its marks are the means around their 10% and 90% points. Its count includes its share of the bonds, so a formally empty shell has one too.", "What a shell has below the lowest energy that is counted, as in the 2s bands of N, O and F, is left out, so its count can be short.", "Energies are from the valence-band top, and states are counted down to −12 eV. A shell may have gaps between its marks, so its centre is a mean and needn't be a level. Weight in a distant band can pull a mark far out, and the centre too.", "The U lowers the filled states of the shell that it acts on and raises the empty ones, so these figures depend on its size.", "The shares of the highest filled and the lowest empty state are means over any states that are degenerate with them. Those within 0.3 eV can differ, since a flatter band nearby can outweigh that state.", "The rest of the states lies in shells that aren't named, such as most elements' outer s, or in no orbital, as between the atoms. Most metals' empty p shells aren't projected on, so their neighbours' counts and shares take in part of that weight.", "The remaining notes are on the crystal's structure and ground state.", "In r²SCAN+U, our DFT code puts Mo₂O₃, of which our lists have no measured sample, 0.2 eV per Mo below a mixture of Mo and MoO₂, with the metal at its fitted energy. VASP, whose U acts on other orbitals, puts it 0.1 eV above. So the energy of a reaction in which trivalent Mo changes its valence is unsure by a few tenths of an eV per Mo, which can bear on the energy above the hull.", "The gap in r²SCAN+U may be too narrow, but a U on Mo or W can also open a gap in a crystal that is really a metal.", "r²SCAN+U can choose the wrong magnetic order, or give one to a crystal that really has none."], "caution": "The crystal's structure or ground state is in some doubt; see the notes after the results.", "structure": {"cell": {"a": 5.077, "c": 13.95}, "sites": [["Cr", "3a", 0, 0, 0], ["Cr", "3a", 0, 0, 0.4994], ["V", "3a", 0, 0, 0.697], ["Mo", "3a", 0, 0, 0.1957], ["O", "9b", 0.0118, 0.3196, 0.0939], ["O", "9b", 0.0214, 0.7128, 0.598]], "relaxed_in": "r²SCAN+U (U = 1 eV on Cr, 1 eV on V and 2.7 eV on Mo)", "starting_structure": "a calculated one from the Alexandria database"}, "values": {"filled_shells": {"Cr 3d": {"electrons_per_atom": 4.1, "centre_eV": -3.23, "lower_mark_eV": -6.3, "upper_mark_eV": -1.2}, "V 3d": {"electrons_per_atom": 3.1, "centre_eV": -2.32, "lower_mark_eV": -6.2, "upper_mark_eV": -0.1}, "Mo 4d": {"electrons_per_atom": 4.1, "centre_eV": -3.26, "lower_mark_eV": -6.7, "upper_mark_eV": -0.6}, "O 2p": {"electrons_per_atom": 5.0, "centre_eV": -4.62, "lower_mark_eV": -6.6, "upper_mark_eV": -2.3}}, "shares_within_0.3_eV_of_the_valence_band_top_percent": {"V 3d": 62, "O 2p": 21, "Mo 4d": 13, "Cr 3d": 3, "the rest": 2}, "shares_within_0.3_eV_of_the_conduction_band_bottom_percent": {"V 3d": 76, "O 2p": 10, "Cr 3d": 9, "Mo 4d": 3, "the rest": 2}, "shares_of_the_highest_filled_state_percent": {"V 3d": 57, "O 2p": 22, "Mo 4d": 16, "Cr 3d": 2, "the rest": 3}, "shares_of_the_lowest_empty_state_percent": {"V 3d": 74, "Cr 3d": 10, "O 2p": 8, "Mo 4d": 4, "the rest": 3}, "other_spins_edge_below_the_valence_band_top_eV": 1.1, "other_spins_edge_above_the_conduction_band_bottom_eV": 0.42, "top_and_bottom_have_opposite_spins": false}, "ground_state": {"method": "r²SCAN+U", "program": "our DFT code", "energy_above_hull_meV_per_atom": 22, "magnetic_order": "ferrimagnetic"}, "notes_on_the_results": {"notes": ["The remaining notes are on the crystal's structure and ground state.", "The electrons with a U may settle in several states, and this is the lowest that a search found in this cell."]}, "run_times": {"this_property": ["Our DFT code, r²SCAN+U single point with density of states (10 atoms, 6×6×6 k-mesh, 13×13×13 k-mesh for the density of states, spin-polarised): 60 s on 16 vCPUs (AMD EPYC)."]}}